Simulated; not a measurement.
{"formula": "Mg8ZnGa2", "space_group": "Immm", "property": "plasma frequency and Fermi velocity", "method": {"name": "r²SCAN", "program": "The DFT code and BoltzTraP2 26.3.1", "known_error": "In our tests on 28 metals, its plasma frequencies missed the measured ones by 13% in the median and were mostly too high, most of all in the magnets Fe and FeSn, at 1.7 and 2.6 times the measured."}, "notes": ["BoltzTraP2 interpolated the bands from 2758 irreducible k-points. The sums over the Fermi surface are at 300 K, without spin–orbit coupling. The plasma frequency is Drude's, unscreened. All electrons are taken to have one mean free path λ, which isn't calculated. Correlations that make electrons heavier are left out."], "structure": {"cell": {"a": 4.632, "b": 6.934, "c": 13.79}, "sites": [["Mg", "4g", 0, 0.2769, 0], ["Mg", "4i", 0, 0, 0.1659], ["Mg", "8l", 0, 0.2302, 0.3491], ["Zn", "2b", 0, 0.5, 0.5], ["Ga", "4j", 0.5, 0, 0.319]], "relaxed_in": "r²SCAN", "starting_structure": "a calculated one from the Alexandria database"}, "values": {"plasma_frequency_eV": 5.17, "rms_fermi_velocity_1e5_m_per_s": 8.06, "resistivity_times_mean_free_path_1e-16_ohm_m2": 15.8, "lowest_plasma_frequency_eV": 5.08, "highest_plasma_frequency_eV": 5.25, "resistivity_times_mean_free_path_along_best_axis_1e-16_ohm_m2": 15.2, "resistivity_times_mean_free_path_along_worst_axis_1e-16_ohm_m2": 16.5}, "ground_state": {"method": "r²SCAN", "program": "dft", "energy_above_hull_meV_per_atom": 46, "magnetic_order": "none"}, "notes_on_the_results": {"notes": ["The plasma frequency is 5.25 eV along b, 5.16 along c and 5.08 along a, with a root mean square of 5.17. On their own k-mesh, these sums have 0.32 states per eV and atom at the Fermi level.", "The resistivity times λ is 15.2 × 10⁻¹⁶ Ω m² along b, 15.9 along a and 16.5 along c, with a harmonic mean of 15.8.", "The remaining notes are on the crystal's structure and ground state.", "Another structure of this formula, one from Alexandria in space group C2/m, lies 12 meV per atom below the crystal."]}, "run_times": {"this_property": ["r²SCAN single point with band energies, 10 runs (11 atoms, 192 k-points): from 5 s (bands at 65 k-points) to 31 s (bands at 1,379 k-points) on 16 vCPUs (AMD EPYC), summing to 2.9 min.", "BoltzTraP2, band interpolation and Boltzmann transport, 5 runs (11 atoms): from 12 s (7 bands, 65 irreducible k-points) to 46 s (8 bands, 2,758 irreducible k-points) on 4 vCPUs (Intel Xeon), summing to 1.8 min.", "Together these used 54 vCPU-minutes."]}}